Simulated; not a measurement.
{"subject": "A step of wet etching: the Ge–O bond of GeCl₂(OH)–OGeH₃, attacked in water by OH⁻, with 3 further water molecules", "context": "The cluster is a free molecule that stands for one site of GeO₂, with no lattice to hold it. The etchant is met in TMAH, KOH and ammonia baths. Clusters and etchants are crossed systematically, so this needn't be a workable etch, and one step's rate isn't a film's etch rate.", "cluster_smiles": "[OH][Ge:1]([Cl])([Cl])[O:2][GeH3]", "etchant_smiles": "[OH-:3]", "numbered_atoms": "1 is the centre, 2 leaves it, and 3 or an atom like it attacks. Protons on N, O, S and halogens are free to move, so the names are of the starting forms.", "total_charge": -1, "method": {"search": "A learned potential (OrbMol-v2), with a correction for the solvent that we fitted to DFT, searched at random for the complexes, intermediates and saddles, with protons passing directly or by way of the other molecules. It kept only paths on which the named etchant breaks the named bond, though a water may bind the centre too, and which leave the cluster's other bonds whole. So an attack by another of the molecules, on another bond or on a capping group may be faster. Most of that search ran on a quicker network that we taught to copy the potential, which then refined the lowest. All structures are closed shells, so no path by way of radicals, or of the solid's own electrons and holes, was searched.", "structures_and_vibrations": "B3LYP-D4 in PySCF, in a C-PCM continuum of water with SMD's radii (but at least 2 Å for metals), then converged the lowest candidates, followed each saddle downhill to both its ends by relaxations in short steps, and gave the vibrations, by differences of its forces. Its basis is def2-SVP on H to F, and def2-TZVP on heavier atoms without the main groups' f functions, with diffuse functions on N, chalcogens and halogens. Every structure, vibration and energy here is from DFT or beyond. ", "energies": "Final energies are single points by PySCF, in the def2-TZVPD basis with density fitting, in SMD's continuum of water at 25 °C, with SMD18's radii for Br and I and at least 2 Å for each metal. Elements past Kr have def2's scalar-relativistic core potentials, and there is no other relativity, no spin–orbit coupling and no counterpoise correction. The second continuum is C-PCM, with 1.2 times the van der Waals radii (1.32 Å for H, and at least 2.4 Å for metals) and no surface tensions. The values in a vacuum are on the same structures. There most ions with two or more negative charges don't bind their last electrons, which only the basis holds in. CCSD(T) is a composite estimate of its basis limit in a vacuum, with ωB97M-V's solvation energy added: Hartree–Fock in quadruple zeta, MP2's correlation extrapolated from triple and quadruple zeta (both by PySCF), and Psi4's DLPNO-CCSD(T) less its local MP2 in triple zeta, with its normal cut-offs, but for a tight one on pairs and looser ones on triples. The bases are jun-cc-pV(n+d)Z for H, B to F and Al to Cl, cc-pwCVnZ for the d block, and aug-cc-pwCVnZ less its highest diffuse shell for the heavier p block, with core potentials from Cu on. The d block's outer cores and the heavier p block's d shells are correlated, and other cores are frozen. On 14 small reactions of ours, the local approximation was 0.014 eV (0.6% of their mean size) from canonical CCSD(T) on average, and at most 0.04 eV (3%), and bound every complex a little too weakly.", "charges_and_bond_orders": "Charges, Wiberg's bond orders (both in intrinsic atomic orbitals) and frontier levels are ωB97M-V's in SMD. Atoms are numbered by their lines in that point's own structure, and angles are in degrees.", "free_energies": "A free energy adds to each method's energy the zero-point and thermal terms of a rigid rotor and harmonic oscillator, with Grimme's free-rotor entropy for soft modes, at 1 mol/L. Each state is the lowest arrangement that was found for it, with no symmetry number or entropy of conformers, so values are for one bond. Changes of conformer and of hydrogen bonds, the moves of protons away from an intermediate's centre or within the reactants' and products' complexes, and a metal's uptake of water are all taken to be fast.", "barriers_and_rates": "The barrier is the largest rise in free energy along the path, from the separate reactants, their complex, or any intermediate that is reached before that rise's top. B3LYP-D4, with estimated thermal terms, judges which minima off the path are so reached. But where such a minimum seemed deep enough to raise the barrier, and its way in lay within about 30 kJ/mol of that top, ωB97M-V at 25 °C settles it for all methods. Every method's barrier is along the path that is lowest by ωB97M-V, which needn't be its own lowest. Rates are Eyring's, with no tunnelling or recrossing. The continuum is that of pure water at 25 °C at every temperature, which is a rough stand-in for a hot or concentrated bath, and its own entropy is counted in the energy. Bringing molecules together costs a gas's entropy here, so a barrier from the separate reactants probably grows too fast with temperature, by roughly 15 kJ/mol in 100 K, and these rates give no reliable activation energy."}, "known_errors": "These calculations missed their check against measurements, in every method. On 31 measured rates of molecules in water, ωB97M-V's barriers are 13 kJ/mol (17%) off on average, which is over a hundredfold in rate. It orders 49 of 53 clearly different pairs of molecules' rates rightly, but its differences are about as far off as the measured ones are large. Against 19 etch rates of Si, Ge and their compounds, each taken as one site's barrier, it's 27 kJ/mol (30%) off, and orders only 16 of 21 clear pairs rightly, so it doesn't predict selectivities. Its 22 activation energies are 30 kJ/mol (51%) too low on average. No molecule tested an oxidation, fluoride's attack on Si, or any bond of Si or Ge but Si–O, and nothing tested HfO₂, ZrO₂, a low-k film or any III–V compound but AlN. Water's own path also runs in such a bath, so a barrier above water's doesn't mean that this etchant slows the step. In our own tests, three new searches in place of the one, with an earlier and less thorough way of following them up, moved 102 barriers by 4 kJ/mol (6%) on average, 13 of them by over 10, and by at most 26. Converging and vibrating the structures again in a triple-zeta basis on every atom moved 21 smaller cases' barriers by 1.2 kJ/mol (1.4%) on average, and by at most 4. The forces leave out the grid's response. Adding it, on a finer grid, moved 34 structures' free energies by 0.3 kJ/mol on average (0.4% of a typical barrier), and by at most 3.", "separate_reactants": {"about": "The zero of every level is the cluster alone at 1 mol/L, and the etchant together with its waters at 1 mol/L, each in the continuum.", "cluster": {"centre": "Ge2", "centre's_charge": 1.45, "centre's_neighbours": [{"atoms": "Ge2–O5", "group": "O(Ge), which leaves", "length_ang": 1.736, "bond_order": 0.85, "charge": -0.92, "hydrogen_bonds_accepted": 0}, {"atoms": "Ge2–O1", "group": "OH", "length_ang": 1.766, "bond_order": 0.8, "charge": -0.84, "hydrogen_bonds_accepted": 0, "angle_from_the_leaving_atom": 105}, {"atoms": "Ge2–Cl3", "group": "Cl", "length_ang": 2.168, "bond_order": 0.84, "charge": -0.33, "hydrogen_bonds_accepted": 0, "angle_from_the_leaving_atom": 112}, {"atoms": "Ge2–Cl4", "group": "Cl", "length_ang": 2.168, "bond_order": 0.84, "charge": -0.33, "hydrogen_bonds_accepted": 0, "angle_from_the_leaving_atom": 112}], "highest_filled_eV": -11.088, "lowest_empty_eV": 0.203, "imaginary_modes_counted_as_real_per_cm": ["27i"]}, "etchant_with_its_waters": {"molecules": "OH⁻ + 3 H₂O", "highest_filled_eV": -9.85}}, "mechanism": "associative: the centre takes a new group, and the bond breaks afterwards", "lowest_path_found": [{"point": "the reactants' complex", "molecules": "Ge₂H₃O₂Cl₂⁻ + 4 H₂O", "free_energy_at_25_C_kJ_per_mol": {"ωB97M-V": -22.9, "PBE0-D3(BJ)": -23.1, "r²SCAN-D4": -27.2, "LC-ωPBE-D3(BJ)": -16.5, "ωB97M-V in C-PCM": -30.1}, "energy_without_thermal_terms_by_ωB97M-V_kJ_per_mol": -97.3, "centre": "Ge2", "centre's_charge": 1.39, "centre's_neighbours": [{"atoms": "Ge2–O5", "group": "O(Ge), which leaves", "length_ang": 1.773, "bond_order": 0.75, "charge": -0.92, "hydrogen_bonds_accepted": 1}, {"atoms": "Ge2–O1", "group": "O", "length_ang": 1.701, "bond_order": 1.07, "charge": -0.99, "hydrogen_bonds_accepted": 2, "angle_from_the_leaving_atom": 115}, {"atoms": "Ge2–Cl3", "group": "Cl", "length_ang": 2.204, "bond_order": 0.78, "charge": -0.38, "hydrogen_bonds_accepted": 0, "angle_from_the_leaving_atom": 106}, {"atoms": "Ge2–Cl4", "group": "Cl", "length_ang": 2.201, "bond_order": 0.78, "charge": -0.38, "hydrogen_bonds_accepted": 0, "angle_from_the_leaving_atom": 106}]}, {"point": "saddle 1", "what": "Between the two ends of its descents, Ge2–O7 forms, H16 moves from O7 to O10 and H19 moves from O10 to O1.", "unstable_mode_per_cm": "712i", "that_mode_mostly_changes": ["O10–H19", "O1–H19"], "free_energy_at_25_C_kJ_per_mol": {"ωB97M-V": 15.0, "PBE0-D3(BJ)": 15.7, "r²SCAN-D4": 4.0, "LC-ωPBE-D3(BJ)": 22.8, "ωB97M-V in C-PCM": -1.7}, "energy_without_thermal_terms_by_ωB97M-V_kJ_per_mol": -50.6, "centre": "Ge2", "centre's_charge": 1.41, "centre's_neighbours": [{"atoms": "Ge2–O5", "group": "O(Ge), which leaves", "length_ang": 1.774, "bond_order": 0.77, "charge": -0.94, "hydrogen_bonds_accepted": 0}, {"atoms": "Ge2–O1", "group": "OH", "length_ang": 1.749, "bond_order": 0.88, "charge": -0.91, "hydrogen_bonds_accepted": 1, "angle_from_the_leaving_atom": 124}, {"atoms": "Ge2–Cl3", "group": "Cl", "length_ang": 2.303, "bond_order": 0.65, "charge": -0.47, "hydrogen_bonds_accepted": 0, "angle_from_the_leaving_atom": 97}, {"atoms": "Ge2–Cl4", "group": "Cl", "length_ang": 2.206, "bond_order": 0.78, "charge": -0.38, "hydrogen_bonds_accepted": 0, "angle_from_the_leaving_atom": 115}, {"atoms": "Ge2–O7", "group": "OH₂", "length_ang": 2.213, "bond_order": 0.28, "charge": -0.73, "hydrogen_bonds_accepted": 0, "angle_from_the_leaving_atom": 81}], "other_changing_bonds": [{"atoms": "O1–H19", "length_ang": 1.159, "bond_order": 0.48}, {"atoms": "O7–H16", "length_ang": 1.021, "bond_order": 0.67}, {"atoms": "O10–H16", "length_ang": 1.574, "bond_order": 0.18}, {"atoms": "O10–H19", "length_ang": 1.272, "bond_order": 0.38}]}, {"point": "intermediate 1", "what": "an adduct", "molecules": "Ge₂H₅O₃Cl₂⁻ + 3 H₂O", "free_energy_at_25_C_kJ_per_mol": {"ωB97M-V": -64.2, "PBE0-D3(BJ)": -54.8, "r²SCAN-D4": -61.7, "LC-ωPBE-D3(BJ)": -53.1, "ωB97M-V in C-PCM": -78.7}, "energy_without_thermal_terms_by_ωB97M-V_kJ_per_mol": -142.1, "centre": "Ge2", "centre's_charge": 1.5, "centre's_neighbours": [{"atoms": "Ge2–O5", "group": "O(Ge), which leaves", "length_ang": 1.78, "bond_order": 0.74, "charge": -0.92, "hydrogen_bonds_accepted": 1}, {"atoms": "Ge2–O1", "group": "OH", "length_ang": 1.797, "bond_order": 0.75, "charge": -0.86, "hydrogen_bonds_accepted": 0, "angle_from_the_leaving_atom": 120}, {"atoms": "Ge2–Cl3", "group": "Cl", "length_ang": 2.507, "bond_order": 0.45, "charge": -0.58, "hydrogen_bonds_accepted": 1, "angle_from_the_leaving_atom": 89}, {"atoms": "Ge2–Cl4", "group": "Cl", "length_ang": 2.286, "bond_order": 0.65, "charge": -0.47, "hydrogen_bonds_accepted": 0, "angle_from_the_leaving_atom": 96}, {"atoms": "Ge2–O7", "group": "OH", "length_ang": 1.805, "bond_order": 0.72, "charge": -0.82, "hydrogen_bonds_accepted": 1, "angle_from_the_leaving_atom": 117}]}, {"point": "saddle 2", "what": "Between the two ends of its descents, Ge2–O8 forms.", "unstable_mode_per_cm": "88i", "that_mode_mostly_changes": ["Ge2–O8"], "free_energy_at_25_C_kJ_per_mol": {"ωB97M-V": -30.8, "PBE0-D3(BJ)": -15.7, "r²SCAN-D4": -30.5, "LC-ωPBE-D3(BJ)": -14.7, "ωB97M-V in C-PCM": -47.8}, "energy_without_thermal_terms_by_ωB97M-V_kJ_per_mol": -113.5, "centre": "Ge2", "centre's_charge": 1.44, "centre's_neighbours": [{"atoms": "Ge2–O5", "group": "O(Ge), which leaves", "length_ang": 1.826, "bond_order": 0.65, "charge": -0.93, "hydrogen_bonds_accepted": 1}, {"atoms": "Ge2–O1", "group": "OH", "length_ang": 1.82, "bond_order": 0.71, "charge": -0.87, "hydrogen_bonds_accepted": 0, "angle_from_the_leaving_atom": 91}, {"atoms": "Ge2–Cl3", "group": "Cl", "length_ang": 2.261, "bond_order": 0.7, "charge": -0.45, "hydrogen_bonds_accepted": 0, "angle_from_the_leaving_atom": 98}, {"atoms": "Ge2–Cl4", "group": "Cl", "length_ang": 2.458, "bond_order": 0.51, "charge": -0.57, "hydrogen_bonds_accepted": 0, "angle_from_the_leaving_atom": 168}, {"atoms": "Ge2–O7", "group": "OH", "length_ang": 1.839, "bond_order": 0.66, "charge": -0.83, "hydrogen_bonds_accepted": 1, "angle_from_the_leaving_atom": 93}, {"atoms": "Ge2–O8", "group": "OH₂", "length_ang": 2.623, "bond_order": 0.13, "charge": -0.78, "hydrogen_bonds_accepted": 0, "angle_from_the_leaving_atom": 83}]}, {"point": "intermediate 2", "what": "an adduct", "molecules": "Ge₂H₇O₄Cl₂⁻ + 2 H₂O", "free_energy_at_25_C_kJ_per_mol": {"ωB97M-V": -37.0, "PBE0-D3(BJ)": -21.6, "r²SCAN-D4": -38.1, "LC-ωPBE-D3(BJ)": -20.5, "ωB97M-V in C-PCM": -57.8}, "energy_without_thermal_terms_by_ωB97M-V_kJ_per_mol": -117.0, "centre": "Ge2", "centre's_charge": 1.46, "centre's_neighbours": [{"atoms": "Ge2–O5", "group": "O(Ge), which leaves", "length_ang": 1.826, "bond_order": 0.64, "charge": -0.92, "hydrogen_bonds_accepted": 1}, {"atoms": "Ge2–O1", "group": "OH", "length_ang": 1.839, "bond_order": 0.66, "charge": -0.88, "hydrogen_bonds_accepted": 0, "angle_from_the_leaving_atom": 94}, {"atoms": "Ge2–Cl3", "group": "Cl", "length_ang": 2.518, "bond_order": 0.45, "charge": -0.61, "hydrogen_bonds_accepted": 0, "angle_from_the_leaving_atom": 170}, {"atoms": "Ge2–Cl4", "group": "Cl", "length_ang": 2.329, "bond_order": 0.62, "charge": -0.51, "hydrogen_bonds_accepted": 0, "angle_from_the_leaving_atom": 98}, {"atoms": "Ge2–O7", "group": "OH", "length_ang": 1.836, "bond_order": 0.68, "charge": -0.89, "hydrogen_bonds_accepted": 0, "angle_from_the_leaving_atom": 92}, {"atoms": "Ge2–O9", "group": "OH₂", "length_ang": 2.164, "bond_order": 0.3, "charge": -0.71, "hydrogen_bonds_accepted": 0, "angle_from_the_leaving_atom": 87}]}, {"point": "saddle 3", "what": "Between the two ends of its descents, H17 moves from O8 to O5, H18 moves from O9 to O10 and H20 moves from O10 to O8.", "unstable_mode_per_cm": "682i", "that_mode_mostly_changes": ["O10–H20", "O8–H20"], "free_energy_at_25_C_kJ_per_mol": {"ωB97M-V": -6.7, "PBE0-D3(BJ)": 0.5, "r²SCAN-D4": -21.4, "LC-ωPBE-D3(BJ)": 5.5, "ωB97M-V in C-PCM": -25.6}, "energy_without_thermal_terms_by_ωB97M-V_kJ_per_mol": -81.2, "centre": "Ge2", "centre's_charge": 1.49, "centre's_neighbours": [{"atoms": "Ge2–O5", "group": "O(Ge), which leaves", "length_ang": 1.861, "bond_order": 0.58, "charge": -0.91, "hydrogen_bonds_accepted": 1}, {"atoms": "Ge2–O1", "group": "OH", "length_ang": 1.852, "bond_order": 0.65, "charge": -0.89, "hydrogen_bonds_accepted": 0, "angle_from_the_leaving_atom": 96}, {"atoms": "Ge2–Cl3", "group": "Cl", "length_ang": 2.558, "bond_order": 0.42, "charge": -0.64, "hydrogen_bonds_accepted": 0, "angle_from_the_leaving_atom": 175}, {"atoms": "Ge2–Cl4", "group": "Cl", "length_ang": 2.484, "bond_order": 0.48, "charge": -0.61, "hydrogen_bonds_accepted": 0, "angle_from_the_leaving_atom": 93}, {"atoms": "Ge2–O7", "group": "OH", "length_ang": 1.849, "bond_order": 0.66, "charge": -0.9, "hydrogen_bonds_accepted": 0, "angle_from_the_leaving_atom": 90}, {"atoms": "Ge2–O9", "group": "OH", "length_ang": 1.9, "bond_order": 0.55, "charge": -0.84, "hydrogen_bonds_accepted": 1, "angle_from_the_leaving_atom": 92}], "other_changing_bonds": [{"atoms": "O5–H17", "length_ang": 1.48, "bond_order": 0.21}, {"atoms": "O8–H17", "length_ang": 1.043, "bond_order": 0.63}, {"atoms": "O8–H20", "length_ang": 1.206, "bond_order": 0.42}, {"atoms": "O9–H18", "length_ang": 1.482, "bond_order": 0.22}, {"atoms": "O10–H18", "length_ang": 1.045, "bond_order": 0.62}, {"atoms": "O10–H20", "length_ang": 1.212, "bond_order": 0.42}]}, {"point": "intermediate 3", "what": "an adduct", "molecules": "Ge₂H₇O₄Cl₂⁻ + 2 H₂O", "free_energy_at_25_C_kJ_per_mol": {"ωB97M-V": -34.6, "PBE0-D3(BJ)": -18.7, "r²SCAN-D4": -35.1, "LC-ωPBE-D3(BJ)": -18.1, "ωB97M-V in C-PCM": -56.5}, "energy_without_thermal_terms_by_ωB97M-V_kJ_per_mol": -119.7, "centre": "Ge2", "centre's_charge": 1.45, "centre's_neighbours": [{"atoms": "Ge2–O5", "group": "OH(Ge), which leaves", "length_ang": 2.06, "bond_order": 0.36, "charge": -0.78, "hydrogen_bonds_accepted": 0}, {"atoms": "Ge2–O1", "group": "OH", "length_ang": 1.859, "bond_order": 0.6, "charge": -0.86, "hydrogen_bonds_accepted": 1, "angle_from_the_leaving_atom": 90}, {"atoms": "Ge2–Cl3", "group": "Cl", "length_ang": 2.438, "bond_order": 0.52, "charge": -0.57, "hydrogen_bonds_accepted": 0, "angle_from_the_leaving_atom": 86}, {"atoms": "Ge2–Cl4", "group": "Cl", "length_ang": 2.355, "bond_order": 0.6, "charge": -0.53, "hydrogen_bonds_accepted": 0, "angle_from_the_leaving_atom": 176}, {"atoms": "Ge2–O7", "group": "OH", "length_ang": 1.856, "bond_order": 0.64, "charge": -0.86, "hydrogen_bonds_accepted": 1, "angle_from_the_leaving_atom": 87}, {"atoms": "Ge2–O8", "group": "OH", "length_ang": 1.85, "bond_order": 0.64, "charge": -0.88, "hydrogen_bonds_accepted": 0, "angle_from_the_leaving_atom": 85}]}, {"point": "saddle 4", "what": "Between the two ends of its descents, Ge2–O5 breaks.", "unstable_mode_per_cm": "69i", "that_mode_mostly_changes": ["Ge2–O5"], "free_energy_at_25_C_kJ_per_mol": {"ωB97M-V": -27.4, "PBE0-D3(BJ)": -13.9, "r²SCAN-D4": -28.1, "LC-ωPBE-D3(BJ)": -12.1, "ωB97M-V in C-PCM": -45.8}, "energy_without_thermal_terms_by_ωB97M-V_kJ_per_mol": -109.5, "centre": "Ge2", "centre's_charge": 1.46, "centre's_neighbours": [{"atoms": "Ge2–O5", "group": "OH(Ge), which leaves", "length_ang": 2.806, "bond_order": 0.08, "charge": -0.86, "hydrogen_bonds_accepted": 0}, {"atoms": "Ge2–O1", "group": "OH", "length_ang": 1.841, "bond_order": 0.63, "charge": -0.86, "hydrogen_bonds_accepted": 1, "angle_from_the_leaving_atom": 83}, {"atoms": "Ge2–Cl3", "group": "Cl", "length_ang": 2.446, "bond_order": 0.52, "charge": -0.56, "hydrogen_bonds_accepted": 0, "angle_from_the_leaving_atom": 85}, {"atoms": "Ge2–Cl4", "group": "Cl", "length_ang": 2.245, "bond_order": 0.72, "charge": -0.43, "hydrogen_bonds_accepted": 0, "angle_from_the_leaving_atom": 178}, {"atoms": "Ge2–O7", "group": "OH", "length_ang": 1.823, "bond_order": 0.69, "charge": -0.83, "hydrogen_bonds_accepted": 1, "angle_from_the_leaving_atom": 77}, {"atoms": "Ge2–O8", "group": "OH", "length_ang": 1.818, "bond_order": 0.71, "charge": -0.86, "hydrogen_bonds_accepted": 0, "angle_from_the_leaving_atom": 76}]}, {"point": "the products' complex", "molecules": "GeH₃O₃Cl₂⁻ + GeH₄O + 2 H₂O", "free_energy_at_25_C_kJ_per_mol": {"ωB97M-V": -64.8, "PBE0-D3(BJ)": -56.6, "r²SCAN-D4": -64.2, "LC-ωPBE-D3(BJ)": -53.9, "ωB97M-V in C-PCM": -77.1}, "energy_without_thermal_terms_by_ωB97M-V_kJ_per_mol": -140.1, "centre": "Ge2", "centre's_charge": 1.51, "centre's_neighbours": [{"atoms": "Ge2–O5", "group": "OH(Ge), which leaves", "length_ang": 3.89, "bond_order": 0, "charge": -0.86, "hydrogen_bonds_accepted": 1}, {"atoms": "Ge2–O1", "group": "OH", "length_ang": 1.791, "bond_order": 0.76, "charge": -0.86, "hydrogen_bonds_accepted": 0}, {"atoms": "Ge2–Cl3", "group": "Cl", "length_ang": 2.571, "bond_order": 0.4, "charge": -0.61, "hydrogen_bonds_accepted": 1}, {"atoms": "Ge2–Cl4", "group": "Cl", "length_ang": 2.236, "bond_order": 0.73, "charge": -0.44, "hydrogen_bonds_accepted": 0}, {"atoms": "Ge2–O7", "group": "OH", "length_ang": 1.802, "bond_order": 0.72, "charge": -0.83, "hydrogen_bonds_accepted": 1}, {"atoms": "Ge2–O8", "group": "OH", "length_ang": 1.8, "bond_order": 0.72, "charge": -0.83, "hydrogen_bonds_accepted": 1}], "imaginary_modes_counted_as_real_per_cm": ["7i"]}], "barrier": {"at_25_C_kJ_per_mol": {"ωB97M-V": 57.5, "PBE0-D3(BJ)": 55.3, "r²SCAN-D4": 40.2, "LC-ωPBE-D3(BJ)": 58.5, "ωB97M-V in C-PCM": 53.0}, "range_over_the_methods_kJ_per_mol": 18.3, "that_range_as_percent_of_ωB97M-V's_barrier": 32, "by_ωB97M-V_it_runs": "from intermediate 1 to saddle 3", "its_parts_by_ωB97M-V_kJ_per_mol": {"energy_in_a_vacuum": 133.6, "the_continuum": -72.7, "zero_point_energy": -10.5, "thermal_enthalpy": -5.9, "minus_T_times_entropy": 13.0}, "the_same_rise_by_the_structures'_B3LYP-D4_kJ_per_mol": 53.9}, "rates": [{"celsius": 25, "barrier_by_ωB97M-V_kJ_per_mol": 57.5, "log10_of_the_rate_per_second_with_1_mol_per_L_of_etchant": {"ωB97M-V": 2.7, "PBE0-D3(BJ)": 3.1, "r²SCAN-D4": 5.7, "LC-ωPBE-D3(BJ)": 2.5, "ωB97M-V in C-PCM": 3.5}}, {"celsius": 80, "barrier_by_ωB97M-V_kJ_per_mol": 59.5, "log10_of_the_rate_per_second_with_1_mol_per_L_of_etchant": {"ωB97M-V": 4.1, "PBE0-D3(BJ)": 4.4, "r²SCAN-D4": 6.6, "LC-ωPBE-D3(BJ)": 3.9, "ωB97M-V in C-PCM": 4.7}}], "net_reaction": {"about": "That bond's reaction with the neutral reagent, between separate molecules in the continuum with no explicit water, each at 1 mol/L but for water, which is pure. Against eight measured equilibria, ωB97M-V's net reactions are 28 kJ/mol (109%) too favourable for the four in which HF replaces a borate's OH, and 6 (47%) off on average for the rest.", "smiles": "O + [OH][Ge]([Cl])([Cl])[O][GeH3] >> [OH][GeH3] + [OH][Ge]([OH])([Cl])[Cl]", "free_energy_at_25_C_kJ_per_mol": {"ωB97M-V": -0.3, "PBE0-D3(BJ)": -1.0, "r²SCAN-D4": -2.5, "LC-ωPBE-D3(BJ)": 1.0, "CCSD(T)": 1.7, "ωB97M-V in C-PCM": 0.9}, "energy_without_thermal_terms_by_ωB97M-V_kJ_per_mol": 15.6}, "other_saddles_or_held_points": {"about": "These are the structures' own B3LYP-D4 energies, with no thermal terms, above the reactants' complex. None is on the paths above.", "list": [{"between": ["intermediate 1", "an adduct"], "is_a_saddle": true, "energy_kJ_per_mol": 53.4, "changing_bonds_ang": ["O–H 1.08", "O–H 1.19", "O–H 1.40", "O–H 1.24"]}, {"between": ["the products' complex", "intermediate 1"], "is_a_saddle": true, "energy_kJ_per_mol": 55.9, "changing_bonds_ang": ["Ge–O 2.05", "O–H 1.07", "O–H 1.18", "O–H 1.42", "O–H 1.26"]}, {"between": ["the products' complex", "an adduct"], "is_a_saddle": true, "energy_kJ_per_mol": 60.2, "changing_bonds_ang": ["Ge–O 2.10", "O–H 1.14", "O–H 1.30"]}, {"between": ["intermediate 1", "an adduct"], "is_a_saddle": true, "energy_kJ_per_mol": 62.1, "changing_bonds_ang": ["O–H 1.08", "O–H 1.28", "O–H 1.15", "O–H 1.39"]}]}, "starts_in_the_search": 9412, "series": ["Ge–OGeH₃, with OH or Cl on the centre, in which what changes is the number of Cl groups on the centre", "GeCl₂(OH)–OGeH₃ with each etchant"], "structures_ang": {"the separate cluster": ["O 2.680 0.138 0.016", "Ge 1.029 0.119 -0.609", "Cl 0.608 1.936 -1.713", "Cl 0.748 -1.526 -1.992", "O 0.010 -0.037 0.787", "Ge -1.814 -0.193 1.002", "H 3.353 0.245 -0.679", "H -2.238 -1.447 0.227", "H -1.949 -0.330 2.520", "H -2.428 1.096 0.440"], "the reactants' complex": ["O 0.825 -1.638 -0.466", "Ge 0.420 -1.196 1.126", "Cl 1.755 -2.103 2.626", "Cl -1.584 -1.896 1.707", "O 0.441 0.546 1.454", "Ge 0.425 1.464 3.044", "O -2.294 0.649 -1.669", "O 1.773 0.181 -2.172", "O 0.065 1.979 -0.898", "O -1.190 -1.882 -2.194", "H -1.493 1.155 -1.403", "H 1.871 1.476 3.559", "H -0.530 0.719 3.987", "H -0.081 2.852 2.636", "H -1.954 -0.253 -1.865", "H 1.453 -0.106 -3.041", "H 1.445 -0.516 -1.534", "H 0.172 1.563 -0.014", "H 0.687 1.458 -1.457", "H -0.450 -1.842 -1.522", "H -1.756 -2.612 -1.903"], "saddle 1": ["O 0.289 1.421 -0.608", "Ge 0.521 -0.094 -1.452", "Cl 2.773 0.210 -1.833", "Cl -0.016 -0.182 -3.589", "O 0.661 -1.663 -0.636", "Ge 1.948 -2.950 -0.761", "O -1.627 -0.484 -1.094", "O 1.239 1.436 2.013", "O -1.447 1.772 2.854", "O -1.968 1.664 0.252", "H -1.845 0.983 3.253", "H 1.236 -4.179 -0.177", "H 3.150 -2.519 0.092", "H 2.311 -3.133 -2.242", "H -1.675 -1.266 -0.520", "H -1.966 0.304 -0.540", "H 0.357 1.528 2.434", "H -1.724 1.745 1.890", "H -0.784 1.609 -0.212", "H 1.018 1.415 1.053", "H -2.452 2.383 -0.178"], "intermediate 1": ["O 2.145 -0.987 2.219", "Ge 0.813 -0.690 1.050", "Cl 0.042 1.110 2.616", "Cl 1.464 -2.473 -0.224", "O 1.006 0.540 -0.222", "Ge 2.431 0.732 -1.359", "O -0.835 -1.397 1.254", "O -2.422 2.192 0.700", "O -1.413 0.917 -1.563", "O -2.329 -1.681 -1.062", "H 2.082 -0.339 2.942", "H 3.682 0.218 -0.635", "H 2.467 2.245 -1.612", "H 2.111 -0.066 -2.631", "H -1.358 -0.824 1.841", "H -2.136 1.765 -0.141", "H -1.720 1.943 1.329", "H -0.531 0.819 -1.139", "H -1.792 0.010 -1.510", "H -1.796 -1.678 -0.233", "H -1.914 -2.355 -1.621"], "saddle 2": ["O -1.673 1.962 0.125", "Ge -0.867 0.734 -0.949", "Cl -0.435 1.967 -2.794", "Cl -3.124 0.130 -1.711", "O 0.720 0.987 -0.082", "Ge 2.344 0.339 -0.563", "O -0.371 -0.933 -1.549", "O -1.444 -0.686 1.179", "O 0.390 0.962 2.593", "O 0.114 -2.871 0.292", "H -2.627 1.948 -0.049", "H 2.466 0.369 -2.094", "H 3.340 1.297 0.110", "H 2.486 -1.089 -0.009", "H -0.931 -0.183 1.846", "H -0.944 -1.520 1.064", "H 1.023 -2.784 0.617", "H -1.087 -1.299 -2.094", "H 0.569 1.086 1.625", "H 0.001 1.799 2.888", "H 0.050 -2.214 -0.444"], "intermediate 2": ["O -1.682 0.115 -1.911", "Ge 0.054 -0.173 -1.377", "Cl 0.708 1.343 -3.278", "Cl 0.301 -2.087 -2.681", "O -0.412 -1.002 0.181", "Ge -2.066 -1.588 0.628", "O 1.822 -0.112 -0.887", "O 1.217 -0.810 2.287", "O -0.176 1.706 -0.330", "O 1.417 1.852 1.795", "H -1.682 0.433 -2.827", "H -2.584 -2.530 -0.470", "H -2.993 -0.377 0.828", "H -1.835 -2.339 1.952", "H 2.317 0.324 -1.597", "H 2.042 -1.277 2.087", "H 0.643 -0.940 1.481", "H 0.441 1.797 0.458", "H 0.055 2.428 -0.938", "H 1.406 0.898 2.072", "H 1.007 2.337 2.527"], "saddle 3": ["O -1.656 0.032 -1.924", "Ge 0.087 -0.050 -1.305", "Cl 0.842 1.270 -3.361", "Cl 0.228 -2.152 -2.621", "O -0.314 -0.959 0.269", "Ge -1.979 -1.516 0.719", "O 1.894 -0.193 -0.938", "O 1.189 -0.407 2.211", "O -0.127 1.645 -0.474", "O 1.167 1.943 1.672", "H -1.765 -0.678 -2.576", "H -2.495 -2.492 -0.349", "H -2.902 -0.296 0.880", "H -1.762 -2.226 2.068", "H 2.369 0.144 -1.712", "H 2.076 -0.777 2.066", "H 0.594 -0.720 1.413", "H 0.631 1.888 0.776", "H 0.079 2.330 -1.130", "H 1.227 0.781 2.012", "H 0.617 2.433 2.304"], "intermediate 3": ["O -0.011 -1.694 -0.258", "Ge -0.916 -0.651 0.985", "Cl -2.058 0.868 2.513", "Cl -2.218 -2.444 1.785", "O 0.179 0.988 0.387", "Ge 1.950 1.283 0.834", "O -2.145 -0.184 -0.326", "O 0.409 -0.882 2.255", "O 0.965 -0.714 -2.567", "O -0.763 1.388 -2.108", "H 0.674 -2.211 0.190", "H 2.728 -0.007 0.562", "H 2.350 2.423 -0.116", "H 1.939 1.711 2.301", "H 0.745 -1.354 -3.259", "H 0.095 -0.542 3.106", "H -0.061 1.283 -0.533", "H -2.873 0.300 0.093", "H 0.620 -1.114 -1.722", "H -1.455 0.852 -1.654", "H -0.153 0.701 -2.468"], "saddle 4": ["O -0.026 -1.667 0.025", "Ge -1.164 -0.763 1.155", "Cl -2.477 0.841 2.453", "Cl -2.343 -2.523 1.899", "O 0.275 1.484 0.288", "Ge 2.068 1.393 0.578", "O -2.116 -0.200 -0.294", "O 0.144 -0.559 2.401", "O 1.034 -1.051 -2.397", "O -0.725 1.094 -2.317", "H 0.723 -2.022 0.528", "H 2.746 2.371 -0.401", "H 2.242 1.832 2.037", "H 2.556 -0.045 0.345", "H 0.797 -1.770 -3.001", "H -0.179 0.008 3.119", "H 0.053 1.482 -0.668", "H -2.834 0.378 0.009", "H 0.641 -1.307 -1.523", "H -1.342 0.632 -1.704", "H -0.071 0.390 -2.531"], "the products' complex": ["O -0.728 -3.010 -2.428", "Ge -0.058 -1.717 -1.387", "Cl -1.740 -2.478 0.402", "Cl 1.417 -1.000 -2.906", "O 0.667 2.001 -0.504", "Ge -0.329 3.290 0.318", "O -0.908 -0.131 -1.308", "O 1.210 -2.125 -0.176", "O -0.462 -0.320 2.614", "O 1.919 0.262 1.223", "H -1.435 -3.478 -1.952", "H -1.099 4.061 -0.769", "H 0.717 4.164 1.020", "H -1.285 2.603 1.307", "H -1.644 -0.189 -0.674", "H 1.834 -0.569 0.711", "H 0.794 -2.566 0.585", "H -0.888 -0.942 1.997", "H 0.385 -0.086 2.169", "H 1.544 0.947 0.617", "H 0.091 1.284 -0.858"]}, "run_times": ["search by a learned potential (OrbMol-v2) plus a model of solvation, 2 runs (11 to 21 atoms): 298 to 1,264 s each on 16 vCPUs (AMD EPYC).", "convergence of saddles, with the descents to their ends, by B3LYP-D4 in C-PCM water, in PySCF, 9 runs (21 atoms): 275 to 850 s each on 8 vCPUs (AMD EPYC, Intel Xeon).", "relaxation of the lowest candidates by B3LYP-D4 in C-PCM water, in PySCF, 5 runs (21 atoms): 316 to 489 s each on 8 vCPUs (AMD EPYC, Intel Xeon).", "vibrations by B3LYP-D4 in C-PCM water, in PySCF, 10 runs (10 to 21 atoms): 121 to 983 s each on 16 vCPUs (AMD EPYC, Intel Xeon).", "def2-TZVPD single points in PySCF, in four functionals in SMD water, and in ωB97M-V also in C-PCM and a vacuum, 17 runs (3 to 21 atoms): 18 to 1,007 s each on 4 vCPUs (AMD EPYC, Intel Xeon).", "search by a learned potential (OrbMol-v2) plus a model of solvation, 4 runs (3 to 10 atoms): 10 to 208 s each on 4 vCPUs (AMD EPYC).", "relaxation of the lowest candidates by B3LYP-D4 in C-PCM water, in PySCF, 5 runs (3 to 11 atoms): 17 to 227 s each on 4 vCPUs (AMD EPYC).", "vibrations by B3LYP-D4 in C-PCM water, in PySCF, 4 runs (3 to 11 atoms): 7 to 108 s each on 4 vCPUs (AMD EPYC)."]}